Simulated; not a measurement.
{"formula": "Ba9Nb2O(CN2)N8", "space_group": "P-1", "property": "relaxed structure and formation energy", "method": {"name": "r²SCAN", "program": "dft", "known_error": "On compounds other than oxides and halides in our tests, it missed measured formation enthalpies by 0.06 eV per atom and volumes by 1.6% on average. Its competing phases and elements may have used one too. Put on one zero, their energies agreed within 0.13 meV per atom in nine of ten, but about one magnetic run in fifty ended in another state."}, "notes": ["A learned potential took the relaxation's first steps, and DFT finished it. No distortion of lower symmetry was looked for, except any that an order of spins or orbitals brings, so the crystal may be unstable against one.", "The hull is built from a list of measured and predicted phases of these elements, in the same method. Most of those were relaxed by a learned potential and then loosely by DFT, which in a few left the potential's cell as it was.", "In our tests the cohesive energies of 22 transition metals missed by 0.4 eV per atom on average, and a compound carries its elements' errors in proportion.", "A label such as Ba1 counts that element's sites, in the structure's order.", "Our list of phases has no other structure of this formula, so none was compared.", "The gap in r²SCAN is typically 20 to 30% too narrow, by our tests."], "values": {"formation_energy_eV_per_atom": -1.237, "energy_above_hull_meV_per_atom": 0, "cohesive_energy_eV_per_atom": 5.13, "band_gap_eV": 2.11, "gap_is_direct": false, "least_direct_gap_eV": 2.16, "density_g_per_cm3": 5.58, "volume_Å3_per_atom": 20.58, "magnetic_order": "none", "dimensions_of_bonding": 3, "is_polar": false, "nearest_neighbours_Å": {"C–N": 1.23, "Nb–N": 1.93, "Ba–N": 2.61, "Ba–O": 2.62}, "neighbours": {"Ba1": "6 N at 2.69 to 3.18 Å and 1 C at 3.09 Å [1 more N at 3.61 Å]", "Ba2": "1 O at 2.75 Å and 6 N at 2.84 to 3.25 Å [1 more N at 3.64 Å]", "Ba3 and Ba8": "5 N at 2.61 to 3.08 Å and 1 O at 2.62 to 2.86 Å", "Ba4": "5 N at 2.69 to 2.99 Å", "Ba5": "1 O at 2.65 Å and 4 N at 2.68 to 3.16 Å", "Ba6": "4 N (1 at 2.63, 2 at 2.82 and 1 at 2.99 Å) and 1 O at 2.92 Å [1 more N at 3.59 Å]", "Ba7": "7 N at 2.64 to 3.42 Å and 1 C at 2.97 Å [1 more C at 3.58 Å]", "Ba9": "6 N (5 at 2.79 to 3.09 and 1 at 3.58 Å), 1 O at 2.90 Å and 3 Nb (1 at 3.48, 1 at 3.60 and 1 at 3.70 Å) [1 more N at 4.06 Å]", "Nb1 and Nb2": "4 N at 1.93 to 2.01 Å [NbN₄ tetrahedron, angles 105 to 116°]", "C": "2 N at 1.23 Å (175° apart) and 2 Ba at 2.97 and 3.09 Å", "O": "6 Ba at 2.62 to 2.92 Å", "N1, N2, N5 and N9": "1 Nb at 1.93 to 2.01 Å and 5 Ba at 2.63 to 3.23 Å", "N3 and N7": "1 C at 1.23 Å and 4 Ba at 2.84 to 3.13 Å", "N4 and N6": "1 Nb at 1.97 Å and 5 Ba (4 at 2.61 to 2.99 and 1 at 3.25 to 3.58 Å)", "N8": "1 Nb at 1.97 Å and 4 Ba at 2.75 to 2.93 Å", "N10": "1 Nb at 1.98 Å and 5 Ba at 2.79 to 3.42 Å"}, "shortest_distances_of_other_pairs_Å": {"Ba–Nb": 3.43, "Ba–Ba": 3.51}, "lowest_mixture_of_other_formulas": [{"formula": "Ba16Nb5N19", "space_group": "P-1", "share_of_atoms": 0.696, "formation_energy_eV_per_atom": -1.122, "structure_is_from": "the Materials Project"}, {"formula": "BaCN2", "space_group": "I4/mcm", "share_of_atoms": 0.139, "formation_energy_eV_per_atom": -0.941, "structure_is_from": "our own calculations"}, {"formula": "BaO", "space_group": "Fm-3m", "share_of_atoms": 0.087, "formation_energy_eV_per_atom": -2.759, "structure_is_from": "the Materials Project"}, {"formula": "Ba4(CN2)N2", "space_group": "Pnma", "share_of_atoms": 0.078, "formation_energy_eV_per_atom": -0.771, "structure_is_from": "the Materials Project"}], "energy_above_that_mixture_meV_per_atom": -25}, "measured": ["Measured at an unlisted temperature: a = 7.990 Å, b = 9.626 Å, c = 12.644 Å, α = 75.86°, β = 85.74° and γ = 87.86° (Zeitschrift für Naturforschung B 58, 201, 2003; COD 7222774). The relaxed volume is 0.7% larger. In the measured cell, the relaxed fractional coordinates put every atom within 0.07 Å of its measured place.", "Measured: volume 20.44 Å³/atom (diffraction)."], "structure": {"cell": {"a": 8.021, "b": 9.64, "c": 12.656, "alpha": 76.04, "beta": 85.77, "gamma": 87.89}, "sites": [["Ba", "2i", 0.0012, 0.1796, 0.0803], ["Ba", "2i", 0.03, 0.879, 0.3719], ["Ba", "2i", 0.0382, 0.5696, 0.2266], ["Ba", "2i", 0.2341, 0.791, 0.6582], ["Ba", "2i", 0.2449, 0.4859, 0.4982], ["Ba", "2i", 0.3257, 0.9183, 0.1187], ["Ba", "2i", 0.4673, 0.2593, 0.1179], ["Ba", "2i", 0.4858, 0.4313, 0.7763], ["Ba", "2i", 0.4908, 0.1167, 0.6079], ["Nb", "2i", 0.23, 0.1353, 0.8368], ["Nb", "2i", 0.2325, 0.2022, 0.3795], ["C", "2i", 0.2381, 0.558, 0.9657], ["O", "2i", 0.283, 0.6994, 0.3227], ["N", "2i", 0.0057, 0.8655, 0.1212], ["N", "2i", 0.0437, 0.3294, 0.4152], ["N", "2i", 0.1973, 0.5751, 0.8713], ["N", "2i", 0.2122, 0.1307, 0.2477], ["N", "2i", 0.2378, 0.032, 0.4986], ["N", "2i", 0.2592, 0.2947, 0.7062], ["N", "2i", 0.2858, 0.5517, 0.0573], ["N", "2i", 0.3012, 0.9537, 0.8006], ["N", "2i", 0.3568, 0.1726, 0.9533], ["N", "2i", 0.4402, 0.3068, 0.378]], "relaxed_in": "r²SCAN", "before_relaxation": {"source": "a measured one from the Crystallography Open Database", "space_group": "P-1", "cell": {"a": 7.99, "b": 9.626, "c": 12.644, "alpha": 75.86, "beta": 85.74, "gamma": 87.86}, "sites": [["Ba", "2i", 0.001, 0.1805, 0.0777], ["Ba", "2i", 0.0299, 0.879, 0.3715], ["Ba", "2i", 0.0396, 0.5692, 0.2271], ["Ba", "2i", 0.2302, 0.7912, 0.6601], ["Ba", "2i", 0.246, 0.4882, 0.4992], ["Ba", "2i", 0.3289, 0.919, 0.1174], ["Ba", "2i", 0.4649, 0.2621, 0.1191], ["Ba", "2i", 0.4834, 0.4299, 0.7779], ["Ba", "2i", 0.4924, 0.1165, 0.6072], ["Nb", "2i", 0.2295, 0.1353, 0.8362], ["Nb", "2i", 0.2312, 0.204, 0.38], ["C", "2i", 0.2379, 0.5591, 0.9658], ["O", "2i", 0.2843, 0.7017, 0.3207], ["N", "2i", 0.0056, 0.8686, 0.1219], ["N", "2i", 0.0396, 0.3316, 0.4165], ["N", "2i", 0.1969, 0.5746, 0.872], ["N", "2i", 0.206, 0.1344, 0.2481], ["N", "2i", 0.2392, 0.0321, 0.4964], ["N", "2i", 0.2585, 0.2954, 0.7035], ["N", "2i", 0.2864, 0.5565, 0.0555], ["N", "2i", 0.3053, 0.9525, 0.8018], ["N", "2i", 0.3524, 0.1746, 0.9531], ["N", "2i", 0.4416, 0.3091, 0.3753]]}}, "notes_on_the_results": {"notes": ["Through its 0 to 1 O and 4 to 7 N, each Ba shares faces with 0 to 3 Ba, edges with 5 to 8 Ba and 0 to 3 Nb, and corners with 4 to 10 Ba and 0 to 4 Nb. Through its 4 N, Nb1 shares edges with 6 Ba, and corners with 7 Ba. Through its 4 N, Nb2 shares edges with 6 Ba, and corners with 8 Ba. That count leaves out C.", "The formation energy is relative to bcc Ba, bcc Nb, graphite, O₂ molecules and N₂ molecules.", "The relaxed crystal is itself among the listed phases, one from the Materials Project, and the Materials Project or the COD lists a sample in its space group.", "No moments survive from a start with parallel spins.", "The band gap is indirect, from the zone-boundary point k = (0.5, 0.5, 0) to a point near k = (0.02, 0.17, 0.11). The least direct gap lies at a point near k = (0, 0.17, 0.17). Here k is in the reciprocal axes of the conventional cell."]}, "run_times": {"relaxation_and_ground_state": ["The learned potential PET-MAD, first guess at the structure, which DFT may not use (46 atoms): 15 s on 4 vCPUs (AMD EPYC).", "r²SCAN single point, 2 runs (46 atoms): 26 s (18 k-points, spin-polarised) and 34 s (48 k-points) on 16 vCPUs (AMD EPYC).", "r²SCAN relaxation (46 atoms, 18 k-points, 7 steps): 40 s on 16 vCPUs (AMD EPYC).", "r²SCAN single point with band energies, 3 runs (46 atoms, 18 k-points): from 24 s (bands at 15 k-points) to 81 s (bands at 82 k-points) on 16 vCPUs (AMD EPYC), summing to 2.8 min.", "Together these used 72 vCPU-minutes."]}}